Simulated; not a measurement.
{"formula": "Hf2Sb", "space_group": "I4/mmm", "property": "magnetic ordering temperature, exchange couplings and magnons", "method": {"name": "r²SCAN linear response, with a classical Monte Carlo", "program": "The DFT code and UppASD 6.0.2"}, "notes": ["The spins are turned slightly, with all the electrons free to relax, and the energy is mapped on E = −Σ J e·e over pairs of unit vectors, so a positive J favours parallel spins.", "The Curie–Weiss temperature is much rougher than an ordering temperature, and can have the wrong sign where couplings compete.", "A coupling's neighbours are the number of such pairs that an atom of its first site has, on average.", "The values leave out spin–orbit coupling."], "caution": "Some of these results are doubtful; see the notes after them.", "values": {"neel_temperature_K": 84, "mean_field_temperature_K": 94, "curie_weiss_temperature_K": 58, "model_keeps_the_order": true, "magnon_bandwidth_meV": 306, "fastest_magnon_speed_km_per_s": 53, "mean_spins_with_what_they_induce_μB": {"Hf": 0.23}, "chief_couplings": [{"pair": "Hf–Hf", "distance_Å": 3.08, "neighbours": 1, "spins": "parallel", "J_meV": 5.34}, {"pair": "Hf–Hf", "distance_Å": 3.1, "neighbours": 4, "spins": "opposed", "J_meV": -0.27}, {"pair": "Hf–Hf", "distance_Å": 3.7, "neighbours": 4, "spins": "parallel", "J_meV": -0.22}, {"pair": "Hf–Hf", "distance_Å": 4.81, "neighbours": 4, "spins": "parallel", "J_meV": 0.98}, {"pair": "Hf–Hf", "distance_Å": 5.23, "neighbours": 4, "spins": "parallel", "J_meV": 0.8}, {"pair": "Hf–Hf", "distance_Å": 6.08, "neighbours": 4, "spins": "parallel", "J_meV": 0.35}, {"pair": "Hf–Hf", "distance_Å": 6.08, "neighbours": 8, "spins": "opposed", "J_meV": 0.04}, {"pair": "Hf–Hf", "distance_Å": 8.02, "neighbours": 4, "spins": "parallel", "J_meV": 0.43}, {"pair": "Hf–Hf", "distance_Å": 8.02, "neighbours": 4, "spins": "opposed", "J_meV": -0.11}]}, "structure": {"cell": {"a": 3.698, "c": 9.509}, "sites": [["Hf", "4e", 0, 0, 0.3379], ["Sb", "2a", 0, 0, 0]], "relaxed_in": "r²SCAN", "starting_structure": "a calculated one from the Alexandria database"}, "ground_state": {"method": "r²SCAN", "program": "dft", "energy_above_hull_meV_per_atom": 68, "magnetic_order": "antiferromagnetic"}, "notes_on_the_results": {"notes": ["No d or f shell in it has a moment of over 0.25 μB, so the model takes the atoms with the largest moments for its spins. Such moments needn't act as rigid spins, so its temperatures may be far off.", "In this calculation it is a metal.", "All of one atom's couplings add up to: Hf +24.3 meV. In such a sum each counts as positive where it favours this order. The model fades them out between 12 and 24 Å, and each sum is of the faded ones, though the chief couplings are given whole. Couplings that aren't listed change these sums markedly. In the model, parallel spins lie 4.6 meV per spin above this order, with the structure held.", "In the model this order is stable against every small turn, so no spiral, canting or other order lies lower.", "Moments this small change their size as they turn, which the model leaves out, so the temperatures may be wrong by a factor of two or more.", "The magnons are from linear spin-wave theory without anisotropy. The higher magnons would be broadened by the electrons' spin flips. The model holds these small moments at a fixed size, so its magnons may be far off.", "The response is on a k-mesh of 1,014 points, with a smearing of 0.1 eV.", "A metal's distant couplings converge slowly. In our test on 142 metals of up to 16 atoms, by the force theorem, a k-mesh 1.5 times as fine, with the couplings faded out by 36 Å, changed the mean-field temperature by a median 1%. It changed those stiffnesses and magnon speeds that we would give as values by a median 3%, and one in ten by over 14%, and it reversed the order's stability against small turns in 9 of the metals.", "The remaining notes are on the crystal's structure and ground state.", "The crystal lies 68 meV per atom above another structure of this formula, one built by analogy with a form of Hf₂As, in space group Pnnm.", "Only some starts reach its moments, and DFT often gives such a metal moments that the real one lacks, so this one's may not be real."]}, "run_times": {"this_property": ["r²SCAN single point (6 atoms, 100 k-points, spin-polarised, light settings): 6 s on 4 vCPUs (Intel Xeon).", "r²SCAN single point with exchange couplings (6 atoms, 1,014 k-points, spin-polarised): 13 min on 16 vCPUs (Intel Xeon).", "UppASD, classical Heisenberg Monte Carlo temperature scan with the model's ground state and spin waves (4 spins and 3,522 couplings per cell, supercells of some thousands of spins): 5.1 min on 4 vCPUs (AMD EPYC).", "Together these used 3.7 vCPU-hours."]}}